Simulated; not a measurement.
{"formula": "CaTiTeO6", "space_group": "P312", "property": "relaxed structure and formation energy", "method": {"name": "r²SCAN", "program": "dft", "known_error": "On oxides and halides in our tests, it missed measured formation enthalpies by 0.07 eV per atom and volumes by 1% on average. Its competing phases and elements may have used any of our builds. Put on one zero, their energies agreed within 0.13 meV per atom in nine of ten, but about one magnetic run in fifty ended in another state."}, "notes": ["A learned potential took the relaxation's first steps, and DFT finished it. No distortion of lower symmetry was looked for, except any that an order of spins or orbitals brings, so the crystal may be unstable against one.", "The values with spin–orbit coupling rest on a further run, with no atom moved. All the others leave it out.", "The hull is built from a list of measured and predicted phases of these elements, in the same method. Most of those were relaxed by a learned potential and then loosely by DFT, which in a few left the potential's cell as it was.", "In our tests the cohesive energies of 22 transition metals missed by 0.4 eV per atom on average, and a compound carries its elements' errors in proportion.", "In a wide-gap oxide of Ti, V, Nb, Ta, Mo or W, the gap in r²SCAN is typically 0 to 15% below the measured edge of absorption, by our tests."], "values": {"formation_energy_eV_per_atom": -2.444, "energy_above_hull_meV_per_atom": 0, "cohesive_energy_eV_per_atom": 5.34, "band_gap_eV": 3.08, "gap_is_direct": false, "least_direct_gap_eV": 3.39, "density_g_per_cm3": 4.48, "volume_Å3_per_atom": 12.83, "magnetic_order": "none", "formation_energy_with_spin_orbit_eV_per_atom": -2.436, "band_gap_with_spin_orbit_eV": 3.09, "least_direct_gap_with_spin_orbit_eV": 3.38, "dimensions_of_bonding": 3, "is_polar": false, "nearest_neighbours_Å": {"Te–O": 1.93, "Ti–O": 1.97, "Ca–O": 2.4}, "neighbours": {"Ca": "6 O at 2.40 Å [CaO₆ octahedron]", "Ti": "6 O at 1.97 Å [TiO₆ octahedron, angles 79 to 95°]", "Te": "6 O at 1.93 Å [TeO₆ octahedron, angles 81 to 95°]", "O": "1 Te at 1.93 Å, 1 Ti at 1.97 Å (Te–O–Ti 100°) and 1 Ca at 2.40 Å"}, "shortest_distances_of_other_pairs_Å": {"Ca–Ti": 3.89}, "lowest_mixture_of_other_formulas": [{"formula": "CaTeO4", "space_group": "Pbcn", "share_of_atoms": 0.667, "formation_energy_eV_per_atom": -1.963, "structure_is_from": "the Materials Project"}, {"formula": "TiO2", "space_group": "I4_1/amd", "share_of_atoms": 0.333, "formation_energy_eV_per_atom": -3.326, "structure_is_from": "the Materials Project"}], "energy_above_that_mixture_meV_per_atom": -26}, "structure": {"cell": {"a": 5.16, "c": 5.007}, "sites": [["Ca", "1a", 0, 0, 0], ["Ti", "1d", "1/3", "2/3", 0.5], ["Te", "1f", "2/3", "1/3", 0.5], ["O", "6l", 0.3758, 0.0061, 0.7131]], "relaxed_in": "r²SCAN", "before_relaxation": {"source": "a calculated one, made by putting other elements into a structure from the Materials Project or the Crystallography Open Database and relaxing it with the learned potential PET-OMat", "space_group": "P312", "cell": {"a": 5.218, "c": 5.072}, "sites": [["Ca", "1a", 0, 0, 0], ["Ti", "1d", "1/3", "2/3", 0.5], ["Te", "1f", "2/3", "1/3", 0.5], ["O", "6l", 0.3757, 0.0047, 0.7132]]}}, "notes_on_the_results": {"notes": ["Through its 6 O, Ca shares corners with 6 Ti and 6 Te. Through its 6 O, Ti shares edges with 3 Te, and corners with 6 Ca. Through its 6 O, Te shares edges with 3 Ti, and corners with 6 Ca.", "The formation energy is relative to fcc Ca, ω-Ti (lower in r²SCAN than its usual form), trigonal Te and O₂ molecules.", "The TiO₂ in the mixture lies 14 meV per atom below its usual form, which is in space group P4_2/mnm (COD 9001681).", "Another structure of this formula, one from Alexandria in space group P-31c, is level with the crystal, and has nearly the same volume.", "No moments survive from a start with parallel spins.", "The band gap is indirect, from M to Γ. The least direct gap lies at a point near k = (0.04, 0, 0). Here k is in the reciprocal axes of the conventional cell."]}, "run_times": {"relaxation_and_ground_state": ["The learned potential PET-MAD, first guess at the structure, which DFT may not use (9 atoms): 9 s on 4 vCPUs (Intel Xeon).", "r²SCAN single point, 3 runs (9 atoms): from 6 s (4×4×4 k-mesh) to 17 s (392 k-points) on 4 vCPUs (Intel Xeon Platinum 8488C), summing to 36 s.", "r²SCAN relaxation (9 atoms, 96 k-points, 5 steps): 7 s on 4 vCPUs (Intel Xeon 6975P-C).", "r²SCAN single point with band energies (9 atoms, 96 k-points, bands at 66 k-points): 3 s on 16 vCPUs (AMD EPYC).", "r²SCAN single point with band energies, 2 runs (9 atoms, 96 k-points): 9 s (bands at 9 k-points) and 14 s (bands at 21 k-points) on 4 vCPUs (Intel Xeon).", "r²SCAN+SOC single point with band energies (9 atoms, 4×4×4 k-mesh, bands at 10 k-points): 9 s on 4 vCPUs (AMD EPYC 9R45).", "Together these used 6.4 vCPU-minutes."]}}